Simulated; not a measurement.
{"formula": "YbRhF6", "space_group": "Fm-3m", "property": "relaxed structure and formation energy", "method": {"name": "r²SCAN", "program": "our DFT code", "known_error": "On oxides and halides in our tests, it missed measured formation enthalpies by 0.07 eV per atom and volumes by 1% on average. Its competing phases and elements may have used any of our builds. Put on one zero, their energies agreed within 0.13 meV per atom in nine of ten, but about one magnetic run in fifty ended in another state."}, "notes": ["A learned potential took the relaxation's first steps, and DFT finished it. No distortion of lower symmetry was looked for, except any that an order of spins or orbitals brings, so the crystal may be unstable against one.", "The values with spin–orbit coupling rest on a further run, with no atom moved and the spins started along c. All the others leave it out. In our tests on six compounds, our DFT code and VASP differed by 0.01 eV per atom on average in the coupling's effect on the formation energy.", "The hull is built from a list of measured and predicted phases of these elements, in the same method. Most of those were relaxed by a learned potential and then loosely by DFT, which in a few left the potential's cell as it was.", "In our tests the cohesive energies of 22 transition metals missed by 0.4 eV per atom on average, and a compound carries its elements' errors in proportion.", "The formation energy is relative to fcc Yb, fcc Rh and F₂ molecules.", "r²SCAN binds trivalent Yb too weakly, by about 0.6 eV for each Yb atom beyond its usual error, and divalent YbCl₂ by 0.4, in our tests against measurement. It also puts Yb's filled 4f levels too high, which narrows the gap of a compound of divalent Yb or closes it.", "Beside the open 4f shell of trivalent Ce, Eu or Yb, the gap in r²SCAN usually opens at the 4f levels, and was 4 to 8 times too narrow in our tests on five oxides.", "r²SCAN can choose the wrong magnetic order, or give one to a crystal that really has none."], "caution": "Some of these results are doubtful; see the notes after them.", "structure": {"cell": {"a": 8.203}, "sites": [["Yb", "4a", 0, 0, 0], ["Rh", "4b", 0.5, 0.5, 0.5], ["F", "24e", 0.2602, 0, 0]], "relaxed_in": "r²SCAN", "before_relaxation": {"source": "a calculated one from the Open Quantum Materials Database", "space_group": "Fm-3m", "cell": {"a": 8.063}, "sites": [["Yb", "4a", 0, 0, 0], ["Rh", "4b", 0.5, 0.5, 0.5], ["F", "24e", 0.2631, 0, 0]]}}, "values": {"formation_energy_eV_per_atom": -2.901, "energy_above_hull_meV_per_atom": 67, "cohesive_energy_eV_per_atom": 4.49, "band_gap_eV": 0.25, "gap_is_direct": false, "least_direct_gap_eV": 0.28, "density_g_per_cm3": 4.69, "volume_Å3_per_atom": 17.25, "magnetic_order": "ferromagnetic", "kind_of_order_is_decided_in_this_method": false, "net_moment_μB_per_formula_unit": 1.0, "formation_energy_with_spin_orbit_eV_per_atom": -2.918, "band_gap_with_spin_orbit_eV": 0.22, "dimensions_of_bonding": 3, "is_polar": false, "nearest_neighbours_Å": {"Rh–F": 1.97, "Yb–F": 2.13}, "neighbours": {"Yb": "6 F at 2.13 Å [YbF₆ octahedron]", "Rh": "6 F at 1.97 Å [RhF₆ octahedron]", "F": "1 Rh at 1.97 Å and 1 Yb at 2.13 Å"}, "lowest_mixture_of_other_formulas": [{"formula": "RhF3", "space_group": "R-3c", "share_of_atoms": 0.5, "formation_energy_eV_per_atom": -1.811, "structure_is_from": "the Materials Project"}, {"formula": "YbF3", "space_group": "Pnma", "share_of_atoms": 0.5, "formation_energy_eV_per_atom": -4.123, "structure_is_from": "the Materials Project"}], "energy_above_that_mixture_meV_per_atom": 67}, "notes_on_the_results": {"notes": ["Another state ties with parallel spins, which are shown by convention.", "Through its 6 F, Yb shares corners with 6 Rh. Through its 6 F, Rh shares corners with 6 Yb.", "Another structure of this formula, one built by analogy with a form of CaRhF₆, in space group R-3, lies 19 meV per atom below the crystal. That structure has a formation energy of −2.919 eV per atom and 14.3 Å³ per atom, and is listed with 8 atoms in its primitive cell. On its own mesh of k-points, that structure's gap is 0.4 eV in r²SCAN (a full calculation may find another magnetic order, and a gap that differs by about 1 eV).", "The magnetic order is undecided, since the lowest states are too close to rank with confidence.", "A distortion to a lower symmetry strains the crystal by up to 0.5%, which is averaged out in the structure that is given.", "The band gap is indirect, from X to L. Both edges of the gap belong to the minority spin. The least direct gap within one spin lies at a point near k = (0.92, 0.44, 0.06). Here k is in the reciprocal axes of the conventional cell.", "Spin–orbit coupling changes the gap by at most a third, and on average narrows the direct gaps by under a third of the least one, so the bands are taken not to be inverted by it."]}, "run_times": {"relaxation_and_ground_state": ["The learned potential PET-MAD, first guess at the structure, which DFT may not use (8 atoms): 9 s on 4 vCPUs (Intel Xeon).", "Our DFT code, r²SCAN single point, 9 runs: from 8 s (8 atoms, 5×5×5 k-mesh, light settings) to 39 s (8 atoms, 5×5×5 k-mesh, spin-polarised, light settings) on 4 vCPUs (Intel Xeon), summing to 2.8 min.", "Our DFT code, r²SCAN relaxation (8 atoms, 7×7×7 k-mesh, spin-polarised, 5 steps): 32 s on 16 vCPUs (Intel Xeon).", "Our DFT code, r²SCAN single point, 5 runs (spin-polarised, light settings): from 7 s (8 atoms, 5×5×5 k-mesh) to 10 s (16 atoms, 64 k-points) on 4 vCPUs (Intel Xeon), summing to 42 s.", "Our DFT code, r²SCAN single point, 4 runs (16 atoms, spin-polarised): from 6 s (64 k-points, light settings) to 22 s (150 k-points) on 16 vCPUs (Intel Xeon), summing to 50 s.", "Our DFT code, r²SCAN relaxation, 2 runs (spin-polarised): 8 s (8 atoms, 7×7×7 k-mesh, 2 steps) and 15 s (16 atoms, 64 k-points, 5 steps) on 16 vCPUs.", "Our DFT code, r²SCAN relaxation (8 atoms, 5×5×5 k-mesh, spin-polarised, 6 steps): 16 s on 4 vCPUs (Intel Xeon).", "Our DFT code, r²SCAN single point with band energies (8 atoms, 7×7×7 k-mesh, bands at 103 k-points, spin-polarised): 12 s on 16 vCPUs (Intel Xeon).", "Our DFT code, r²SCAN single point with band energies, 2 runs (8 atoms, spin-polarised): 9 s (108 k-points, bands at 16 k-points) and 24 s (7×7×7 k-mesh, bands at 49 k-points) on 4 vCPUs (Intel Xeon).", "Our DFT code, r²SCAN+SOC single point with band energies, 2 runs (8 atoms, 108 k-points): 18 s (bands at 16 k-points) and 20 s (with a search for the band edges over many further k-points) on 16 vCPUs (Intel Xeon).", "Together these used 59 vCPU-minutes."]}}